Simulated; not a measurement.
{"formula": "Ba2TiVO6", "space_group": "I4/mmm", "property": "electric field gradients and quadrupole couplings", "method": {"name": "r²SCAN+U (U = 1.4 eV on Ti and 1 eV on V)", "program": "dft", "known_error": "In our tests on 74 crystals, none a known magnet or with a U, 83 quadrupole couplings lay typically 10% from the measured ones, but small ones can be far off, and in four salts with nearly degenerate d orbitals Fe's Mössbauer splittings were mostly 1.6 to 3 times too large."}, "notes": ["The gradients are for atoms at rest. Vzz is the tensor's principal value of largest size. A coupling is the size of eQVzz/h, for the isotope's tabulated quadrupole moment Q (Stone, IAEA, INDC(NDS)-0833, 2021). A site's number counts its element's sites in the structure's order.", "The gradients are those of the magnetic state, whose order, uneven filling of the orbitals or slight distortion can give a site a gradient or an asymmetry that the structure's symmetry forbids. Where it makes a site's atoms differ, the largest is given. An NQR line leaves out the hyperfine field of that order, which would split it.", "The remaining notes are on the crystal's structure and ground state.", "r²SCAN+U can choose the wrong magnetic order, or give one to a crystal that really has none.", "A U can give moments to a compound with one d electron that really has none, as it does the metal SrVO₃, and VO₂, whose ions really pair."], "caution": "The crystal's structure or ground state is in some doubt; see the notes after the results.", "structure": {"cell": {"a": 5.67, "c": 7.851}, "sites": [["Ba", "4d", 0, 0.5, 0.25], ["Ti", "2a", 0, 0, 0], ["V", "2b", 0, 0, 0.5], ["O", "4e", 0, 0, 0.263], ["O", "8h", 0.2454, 0.2454, 0]], "relaxed_in": "r²SCAN+U (U = 1.4 eV on Ti and 1 eV on V)", "starting_structure": "a calculated one from the Alexandria database"}, "values": {"sites": {"Ba": {"Vzz_1e21_V_per_m2": -2.48, "asymmetry": 0.0, "isotope": "137Ba", "quadrupole_coupling_size_MHz": 14.1, "highest_NQR_line_MHz": 7.07}, "Ti": {"Vzz_1e21_V_per_m2": 5.51, "asymmetry": 0.0, "isotope": "49Ti", "quadrupole_coupling_size_MHz": 32.9, "highest_NQR_line_MHz": 7.06}, "V": {"Vzz_1e21_V_per_m2": 1.54, "asymmetry": 0.0, "Vzz_axis": "along c (towards a neighbouring O)", "isotope": "51V", "quadrupole_coupling_size_MHz": 1.93, "highest_NQR_line_MHz": 0.414}, "O1": {"Vzz_1e21_V_per_m2": 2.97, "asymmetry": 0.0, "isotope": "17O", "quadrupole_coupling_size_MHz": 1.84, "highest_NQR_line_MHz": 0.551}, "O2": {"Vzz_1e21_V_per_m2": 4.71, "asymmetry": 0.56, "isotope": "17O", "quadrupole_coupling_size_MHz": 2.92, "highest_NQR_line_MHz": 0.829}}}, "ground_state": {"method": "r²SCAN+U", "program": "dft", "energy_above_hull_meV_per_atom": 46, "magnetic_order": "antiferromagnetic"}, "notes_on_the_results": {"notes": ["By Löwdin's projections, V's d orbitals hold 3.14 electrons, and dxy + dx²−y² − (dxz + dyz)/2 − dz² is +0.55, with z along the axis of Vzz. These counts move charge from anions to cations, so they compare only between sites with like neighbours, and to about 0.03 electron. A positive imbalance makes Vzz more positive, but uneven p orbitals, which aren't counted, often outweigh it.", "The remaining notes are on the crystal's structure and ground state.", "The lowest calculated mixture of competing phases rests on the fitted energy of V, with which that metal's compounds are usually off by 0.1 eV for each of its atoms, and seldom by over 0.3. Alloys and other metal-rich compounds of V are left out in r²SCAN+U, and one of them might lower the mixture.", "The electrons with a U may settle in several states, and this is the lowest that a search found in this cell."]}, "run_times": {"this_property": ["r²SCAN+U single point with electric field gradients (20 atoms, 192 k-points, spin-polarised): 28 s on 16 vCPUs (AMD EPYC).", "r²SCAN+U single point (20 atoms, 192 k-points, spin-polarised): 31 s on 16 vCPUs (AMD EPYC).", "Together these used 16 vCPU-minutes."]}}